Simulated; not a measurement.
{"material": "amorphous SiO₂/largely crystalline HfO₂ with an oxide layer of 50% P and 50% Zr", "family": "dipole layers between amorphous silica and largely crystalline hafnia", "design": {"dopant": "Zr", "codopant": "P", "share": 50}, "added_cations_1e14_per_cm2": {"P": 3.63, "Zr": 3.63}, "method": "Learned potentials made this structure. NEP89 quenched the two films, and PET-MAD relaxed them, and then, with every mass set to 25 u, melted the middle of the stack at 5000 K, held it at 3200 K for 4.5 ps, cooled it to 1400 K in 9 ps and then to 100 K, and relaxed it. r²SCAN at 500 eV (PAW, Γ point, dipole correction) then relaxed it for up to 12 steps, towards 0.12 eV/Å. Atoms tagged 0 stayed where the potentials put them, and those tagged 2 moved as one body. The undoped stacks' and crystalline oxides' values were calculated beforehand in the DFT code, with the same PAW files. A threshold shift is the vacuum step of a blank, which is the same stack with a layer of HfO₂, less this stack's. In trials with P alone, no chain of bonds joined the silica to the hafnia in 3 of 16 cells. The shift of such a cell is that of two separate faces with the oxide between them, and not of a bonded gate stack.", "check_against_measurements": "This method missed its check: for six elements, differences between mean shifts were 0.32 V off, where 0.25 was allowed and predicting no change gives 0.44. That supports a large change's direction, and not its size. The other quantities are unchecked. No measured shift was compared for P. No measured shift was compared for Zr.", "limits": "There is no silicon channel, gate metal or fixed charge, and the layer was put at the interface by hand. The potentials have no explicit long-range electrostatics. PET-MAD's energies favour large dipoles more than r²SCAN's do, so it probably exaggerates differences between layers. The slab's free faces can set its gap. The melt's height is fixed by an assumed volume for each oxide, which the added thickness mostly repeats.", "note": "This is one small glass. Its step scatters from glass to glass by 0.6 to 1.2 V, depending on the layer, so only the mean of many is a prediction. A state's shares are as the DFT code divides it among the atoms, and another division would give other shares.", "zero_of_the_shifts": "The blank only adds HfO₂ to HfO₂, which should shift nothing, yet its vacuum step lies 0.26 ± 0.05 V from that of the stack with no layer, for an unknown cause. So the zero of these shifts is unsure by about that much, and those from the blank were mostly more negative than the measured ones.", "threshold_shift_of_all_cells_V": {"mean": -0.347, "standard_error": 0.082, "cells": 127, "mean_from_the_stack_with_no_layer": -0.082}, "r2SCAN": {"vacuum_step_hafnia_less_silica_eV": -2.207, "slab_gap_eV": 3.601, "highest_filled_state_shares": {"O": 0.95, "Si": 0.01, "Hf": 0.0, "P": 0.04, "Zr": 0.0}, "lowest_empty_state_shares": {"O": 0.39, "Si": 0.0, "Hf": 0.6, "P": 0.0, "Zr": 0.01}, "threshold_shift_V": 0.687, "largest_force_left_eV_per_angstrom": 0.101, "dopants": {"P": {"effective_coordination_number": 3.9, "oxygen_bond_angstrom": 1.535, "share_of_its_oxygens_on_Si": 0.19, "share_of_its_oxygens_on_Hf": 0.56}, "Zr": {"effective_coordination_number": 4.76, "oxygen_bond_angstrom": 2.058, "share_of_its_oxygens_on_Si": 0.12, "share_of_its_oxygens_on_Hf": 0.62}}, "Si_O_Si_bridges": 44, "oxygens_on_one_Si": 8, "O_O_bonds": 0}, "structure_from_the_learned_potentials": {"cell_angstrom": [10.5, 10.5, 30.0], "elements": "O Si O Si O O O Si O O Si Si O O Si Si O Si O Si O O O O O O Si O O Si Si O Si O O O O O O O O O Si O Si Si Si Si O O O O O O O O Si Si O O O O Si Si O O Si O O O O Si O O Hf O Hf O O O O O O O Hf Hf O Hf O O O O O O O O O O O Hf O Hf O O O Hf Hf O Hf O Hf O O O O Hf O O O O O Hf Hf Hf O Hf O Hf O O O O O Hf Hf O Hf Hf Hf O Hf O Hf O O O P O P P O O O O O O Zr O Zr O O P Zr O O O Zr O O O", "tags": "10011010111001110001011000111001110010000001100101111000100010110011111012112111111111122212211122222221211122212221212122211111222121122221112211111111111111111111111111", "positions_angstrom": [[4.435, 9.048, 14.228], [8.084, 5.656, 6.637], [2.458, 1.23, 7.834], [0.514, 1.434, 12.069], [4.275, 6.474, 10.061], [4.621, 7.228, 5.542], [2.447, 2.857, 9.907], [8.967, 0.831, 7.222], [3.112, 7.026, 12.512], [4.164, 8.977, 10.792], [2.823, 3.234, 11.433], [7.81, 8.662, 6.839], [7.625, 8.585, 8.472], [8.306, 6.927, 10.461], [4.202, 7.455, 11.388], [8.013, 8.457, 10.04], [8.011, 5.58, 8.266], [2.859, 3.557, 5.804], [8.404, 7.239, 6.31], [9.971, 5.167, 13.796], [5.014, 1.647, 7.28], [0.52, 6.055, 12.918], [9.733, 2.368, 11.792], [6.356, 9.006, 6.207], [0.539, 3.223, 8.002], [4.599, 8.04, 8.006], [5.756, 2.302, 11.14], [9.062, 4.403, 10.302], [9.272, 6.215, 14.78], [5.016, 5.669, 5.956], [3.93, 6.607, 8.432], [9.265, 9.374, 10.45], [1.21, 7.392, 9.213], [6.753, 9.007, 10.846], [9.648, 1.973, 6.273], [4.716, 5.544, 7.534], [0.772, 0.563, 10.738], [10.43, 6.488, 8.99], [6.643, 5.344, 5.872], [5.637, 10.237, 8.796], [2.336, 6.854, 8.19], [2.965, 3.714, 7.416], [6.07, 1.26, 8.427], [7.138, 2.932, 11.703], [5.468, 9.868, 10.426], [10.417, 3.417, 6.483], [4.815, 8.59, 6.476], [1.813, 6.198, 12.022], [9.85, 0.458, 8.516], [1.14, 9.285, 14.977], [2.248, 4.044, 16.946], [1.898, 2.271, 12.407], [1.598, 7.033, 10.688], [3.967, 4.629, 5.21], [7.546, 1.38, 7.78], [0.984, 8.976, 9.081], [1.039, 8.307, 16.315], [3.644, 0.997, 6.691], [3.87, 9.921, 6.261], [9.304, 4.615, 6.252], [4.418, 3.051, 11.679], [1.226, 3.705, 5.501], [9.014, 5.818, 9.512], [8.649, 3.567, 11.649], [8.76, 9.914, 6.434], [3.258, 1.998, 5.445], [10.497, 10.095, 9.706], [5.468, 7.444, 12.471], [5.901, 2.408, 9.534], [8.762, 4.595, 12.867], [0.267, 0.58, 13.451], [2.073, 2.758, 8.368], [1.541, 7.554, 21.156], [3.258, 9.024, 22.969], [10.412, 1.094, 20.665], [1.485, 10.342, 20.998], [1.505, 7.91, 23.254], [1.49, 2.42, 21.08], [7.895, 9.326, 17.041], [1.864, 6.947, 15.98], [8.399, 7.705, 20.944], [6.194, 1.973, 18.886], [4.996, 10.39, 20.92], [5.122, 5.071, 20.915], [1.724, 3.692, 18.916], [4.883, 8.991, 19.439], [5.046, 7.632, 21.107], [10.256, 10.497, 24.357], [8.505, 4.094, 24.783], [5.004, 4.094, 24.79], [6.518, 4.916, 18.674], [8.507, 1.288, 24.732], [1.508, 9.348, 24.781], [1.307, 5.094, 20.335], [7.105, 9.969, 19.444], [5.038, 2.421, 21.146], [10.255, 9.024, 22.968], [8.504, 9.346, 24.783], [5.005, 6.537, 24.733], [3.257, 5.244, 24.359], [10.253, 1.247, 22.772], [3.258, 10.493, 24.36], [1.502, 6.538, 24.726], [3.288, 7.628, 19.224], [1.502, 1.29, 24.73], [3.202, 1.026, 20.68], [3.279, 6.245, 20.632], [9.996, 9.927, 19.48], [6.756, 10.495, 24.359], [3.258, 3.774, 22.968], [8.504, 2.659, 23.257], [3.194, 10.098, 19.291], [6.752, 3.775, 22.97], [3.257, 1.247, 22.777], [5.006, 9.345, 24.786], [3.298, 5.644, 15.943], [6.75, 6.498, 22.777], [3.44, 4.871, 19.102], [6.753, 9.026, 22.967], [3.082, 4.324, 14.558], [10.255, 6.496, 22.773], [8.504, 7.91, 23.257], [6.754, 5.243, 24.361], [10.16, 6.199, 20.717], [8.495, 5.12, 20.703], [8.442, 7.825, 15.445], [8.661, 1.767, 17.672], [1.524, 8.878, 19.488], [1.508, 4.096, 24.783], [3.257, 6.497, 22.776], [5.009, 1.288, 24.735], [5.942, 1.003, 15.758], [8.507, 6.535, 24.727], [6.674, 1.062, 20.648], [4.982, 3.602, 19.481], [10.257, 3.772, 22.968], [5.006, 7.907, 23.258], [1.507, 2.658, 23.256], [10.256, 5.244, 24.356], [8.532, 1.854, 21.017], [6.836, 6.196, 20.726], [5.506, 0.702, 11.369], [5.005, 2.657, 23.26], [6.754, 1.249, 22.775], [7.47, 6.445, 16.834], [10.215, 3.856, 18.021], [6.333, 6.171, 17.768], [1.724, 9.123, 17.495], [5.274, 7.763, 13.995], [10.053, 2.378, 17.617], [4.638, 6.595, 14.699], [4.944, 6.108, 17.192], [0.266, 2.01, 16.34], [9.307, 9.162, 14.173], [6.666, 8.053, 14.523], [2.974, 1.27, 15.387], [1.81, 2.932, 15.198], [9.993, 8.079, 16.747], [6.909, 0.552, 17.408], [2.342, 4.723, 11.65], [0.748, 8.804, 12.508], [0.238, 9.49, 13.692], [8.738, 8.601, 18.79], [5.128, 9.803, 17.526], [0.48, 1.795, 18.797], [6.454, 7.331, 18.882], [4.3, 10.448, 15.724], [0.253, 3.923, 14.422], [3.324, 2.379, 19.146], [10.372, 7.375, 19.145]]}, "structure_after_r2SCAN": {"cell_angstrom": [10.5, 10.5, 30.0], "elements": "O Si O Si O O O Si O O Si Si O O Si Si O Si O Si O O O O O O Si O O Si Si O Si O O O O O O O O O Si O Si Si Si Si O O O O O O O O Si Si O O O O Si Si O O Si O O O O Si O O Hf O Hf O O O O O O O Hf Hf O Hf O O O O O O O O O O O Hf O Hf O O O Hf Hf O Hf O Hf O O O O Hf O O O O O Hf Hf Hf O Hf O Hf O O O O O Hf Hf O Hf Hf Hf O Hf O Hf O O O P O P P O O O O O O Zr O Zr O O P Zr O O O Zr O O O", "tags": "10011010111001110001011000111001110010000001100101111000100010110011111012112111111111122212211122222221211122212221212122211111222121122221112211111111111111111111111111", "positions_angstrom": [[4.744, 9.081, 14.225], [8.084, 5.656, 6.637], [2.458, 1.23, 7.834], [0.583, 1.421, 12.081], [4.312, 6.482, 10.055], [4.621, 7.228, 5.542], [2.466, 2.846, 9.903], [8.967, 0.831, 7.222], [3.192, 7.01, 12.515], [4.209, 8.982, 10.829], [2.876, 3.232, 11.416], [7.81, 8.662, 6.839], [7.625, 8.585, 8.472], [8.306, 6.925, 10.462], [4.271, 7.448, 11.388], [8.032, 8.456, 10.034], [8.011, 5.58, 8.266], [2.859, 3.557, 5.804], [8.404, 7.239, 6.31], [10.113, 5.1, 13.828], [5.014, 1.647, 7.28], [0.605, 6.012, 12.92], [9.795, 2.351, 11.819], [6.356, 9.006, 6.207], [0.539, 3.223, 8.002], [4.599, 8.04, 8.006], [5.81, 2.314, 11.13], [9.095, 4.416, 10.338], [9.473, 6.148, 14.851], [5.016, 5.669, 5.956], [3.93, 6.607, 8.432], [9.292, 9.359, 10.46], [1.213, 7.39, 9.218], [6.788, 9.028, 10.85], [9.648, 1.973, 6.273], [4.716, 5.544, 7.534], [0.796, 0.547, 10.746], [10.43, 6.488, 8.99], [6.643, 5.344, 5.872], [5.637, 10.237, 8.796], [2.336, 6.854, 8.19], [2.965, 3.714, 7.416], [6.07, 1.26, 8.427], [7.195, 2.931, 11.709], [5.5, 9.878, 10.427], [10.417, 3.417, 6.483], [4.815, 8.59, 6.476], [1.887, 6.198, 12.015], [9.85, 0.458, 8.516], [1.322, 9.308, 15.041], [2.536, 4.003, 16.96], [1.971, 2.261, 12.404], [1.623, 7.03, 10.69], [3.967, 4.629, 5.21], [7.546, 1.38, 7.78], [0.984, 8.976, 9.081], [1.26, 8.284, 16.348], [3.644, 0.997, 6.691], [3.87, 9.921, 6.261], [9.304, 4.615, 6.252], [4.468, 3.054, 11.67], [1.226, 3.705, 5.501], [9.016, 5.817, 9.516], [8.711, 3.556, 11.678], [8.76, 9.914, 6.434], [3.258, 1.998, 5.445], [10.506, 10.098, 9.703], [5.572, 7.405, 12.44], [5.928, 2.423, 9.527], [8.871, 4.532, 12.938], [0.391, 0.562, 13.473], [2.073, 2.758, 8.368], [1.846, 7.42, 21.191], [3.568, 8.862, 23.006], [10.715, 0.983, 20.695], [1.775, 10.221, 21.032], [1.816, 7.748, 23.292], [1.799, 2.285, 21.131], [8.113, 9.215, 17.065], [2.095, 6.935, 16.004], [8.698, 7.568, 20.981], [6.507, 1.874, 18.926], [5.3, 10.273, 20.942], [5.437, 4.941, 20.965], [2.04, 3.596, 18.913], [5.18, 8.893, 19.46], [5.338, 7.508, 21.141], [10.566, 10.334, 24.395], [8.815, 3.932, 24.821], [5.314, 3.932, 24.828], [6.8, 4.814, 18.696], [8.818, 1.126, 24.77], [1.818, 9.186, 24.819], [1.6, 4.973, 20.35], [7.404, 9.857, 19.474], [5.345, 2.293, 21.185], [10.565, 8.862, 23.006], [8.815, 9.184, 24.821], [5.315, 6.375, 24.771], [3.567, 5.082, 24.397], [10.563, 1.085, 22.81], [3.568, 10.331, 24.398], [1.813, 6.376, 24.764], [3.581, 7.52, 19.248], [1.812, 1.128, 24.767], [3.5, 0.909, 20.712], [3.587, 6.137, 20.66], [10.262, 9.822, 19.527], [7.066, 10.332, 24.397], [3.568, 3.612, 23.006], [8.814, 2.496, 23.295], [3.484, 9.985, 19.334], [7.062, 3.613, 23.007], [3.568, 1.085, 22.815], [5.316, 9.183, 24.824], [3.526, 5.62, 15.943], [7.06, 6.336, 22.815], [3.753, 4.767, 19.146], [7.063, 8.864, 23.005], [3.259, 4.336, 14.543], [10.566, 6.334, 22.811], [8.814, 7.747, 23.295], [7.064, 5.081, 24.399], [10.46, 6.074, 20.739], [8.794, 4.996, 20.726], [8.644, 7.768, 15.47], [8.99, 1.63, 17.713], [1.811, 8.77, 19.532], [1.819, 3.934, 24.821], [3.567, 6.335, 22.813], [5.319, 1.126, 24.773], [6.258, 0.947, 15.784], [8.817, 6.373, 24.765], [6.98, 0.943, 20.68], [5.286, 3.489, 19.526], [10.567, 3.61, 23.006], [5.316, 7.745, 23.296], [1.818, 2.496, 23.293], [10.567, 5.082, 24.394], [8.834, 1.735, 21.073], [7.138, 6.074, 20.753], [5.558, 0.717, 11.36], [5.315, 2.495, 23.298], [7.064, 1.087, 22.813], [7.737, 6.362, 16.873], [10.517, 3.737, 18.07], [6.595, 6.064, 17.791], [1.952, 9.072, 17.546], [5.486, 7.746, 13.962], [10.372, 2.261, 17.66], [4.792, 6.64, 14.713], [5.221, 5.974, 17.182], [0.582, 1.925, 16.375], [9.503, 9.115, 14.228], [6.914, 7.913, 14.448], [3.28, 1.297, 15.402], [2.034, 2.913, 15.182], [10.219, 8.023, 16.792], [7.203, 0.475, 17.433], [2.414, 4.724, 11.631], [0.952, 8.786, 12.576], [0.422, 9.48, 13.744], [9.032, 8.494, 18.797], [5.388, 9.777, 17.555], [0.811, 1.676, 18.829], [6.7, 7.223, 18.907], [4.581, 10.448, 15.746], [0.432, 3.873, 14.454], [3.63, 2.274, 19.183], [10.668, 7.271, 19.178]]}, "run_times": ["melt and quench of 2 cells with the learned potential PET-MAD, 64 runs (170 atoms): 2,089 to 5,265 s each on 4 vCPUs (AMD EPYC, Intel Xeon).", "r²SCAN relaxation, 128 runs (170 atoms): 126 to 1,198 s each on 16 vCPUs (AMD EPYC, Intel Xeon).", "HSE06 single point, 4 runs (170 atoms): 763 to 935 s each on 16 vCPUs (Intel Xeon)."]}